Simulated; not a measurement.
{"formula": "Cu2Fe3Nb(PO4)6", "space_group": "P1", "property": "refractive index and optical absorption", "method": {"name": "r²SCAN+U by independent particles, moved to HSE06's gap, without excitons, local fields, phonons or spin–orbit coupling", "program": "dft", "known_error": "We have no test on magnets, and in our tests on 54 other crystals with direct gaps over 1.2 eV, it missed the refractive index measured below the gap by 3% on average."}, "notes": ["The onsets share the error of HSE06's gap. In our tests on 44 magnetic insulators of 3d metals, HSE06 missed the measured gap, mostly an edge of absorption, by 0.7 eV on average, and was usually too wide.", "Coordinates of k are in the reciprocal axes of the conventional cell.", "The remaining notes are on the crystal's structure and ground state.", "r²SCAN binds monovalent Cu in oxides too weakly against divalent Cu and the metal, by about 0.1 eV for each Cu atom in our test against measurement. So it makes Cu₂O unstable against CuO and Cu, though the real one is stable.", "r²SCAN+U can choose the wrong magnetic order, or give one to a crystal that really has none."], "caution": "Some of these results are doubtful; see the notes after them.", "values": {"refractive_index_at_long_wavelengths": 1.8, "electronic_permittivity": 3.25, "refractive_index_at_589_nm": 1.85, "refractive_index_at_589_nm_by_polarisation": {"at 43° from c": 1.78, "at 55° from b": 1.86, "at 29° from a": 1.91}, "birefringence_at_long_wavelengths": 0.099, "birefringence_at_589_nm": 0.127, "abbe_number": 19, "onset_of_direct_absorption_at_1_per_μm_eV": 3.08, "onset_above_band_gap_eV": 0.13, "onset_of_direct_absorption_at_10_per_μm_eV": 3.86, "direct_absorption_at_589_nm_per_μm": 0, "efficiency_of_an_ideal_solar_cell_0.5_μm_thick_by_direct_absorption_percent": 3.3}, "structure": {"cell": {"a": 8.337, "b": 8.358, "c": 8.605, "alpha": 117.89, "beta": 92.36, "gamma": 118.27}, "sites": [["Cu", "1a", 0, 0, 0], ["Cu", "1a", 0.491, 0.9819, 0.4861], ["Fe", "1a", 0.3526, 0.272, 0.6379], ["Fe", "1a", 0.6338, 0.6924, 0.3368], ["Fe", "1a", 0.85, 0.2753, 0.1381], ["Nb", "1a", 0.1342, 0.6944, 0.8394], ["P", "1a", 0.0377, 0.7768, 0.2403], ["P", "1a", 0.2522, 0.5033, 0.4503], ["P", "1a", 0.4405, 0.2014, 0.9569], ["P", "1a", 0.5585, 0.7706, 0.0228], ["P", "1a", 0.7302, 0.4488, 0.5116], ["P", "1a", 0.947, 0.1777, 0.7348], ["O", "1a", 0.0073, 0.4159, 0.806], ["O", "1a", 0.0582, 0.8174, 0.0766], ["O", "1a", 0.0945, 0.326, 0.2604], ["O", "1a", 0.1035, 0.1538, 0.6692], ["O", "1a", 0.1788, 0.616, 0.6047], ["O", "1a", 0.2323, 0.0104, 0.9278], ["O", "1a", 0.234, 0.9452, 0.4008], ["O", "1a", 0.3234, 0.4002, 0.5121], ["O", "1a", 0.3867, 0.7818, 0.9569], ["O", "1a", 0.4117, 0.692, 0.4416], ["O", "1a", 0.4319, 0.1615, 0.7642], ["O", "1a", 0.4608, 0.408, 0.104], ["O", "1a", 0.5241, 0.5574, 0.873], ["O", "1a", 0.5539, 0.8062, 0.2122], ["O", "1a", 0.5709, 0.2729, 0.5341], ["O", "1a", 0.5936, 0.174, 0.0173], ["O", "1a", 0.6698, 0.5704, 0.4666], ["O", "1a", 0.7515, 0.0237, 0.5767], ["O", "1a", 0.7544, 0.9562, 0.0458], ["O", "1a", 0.8079, 0.3406, 0.3732], ["O", "1a", 0.8793, 0.8047, 0.2975], ["O", "1a", 0.8893, 0.6255, 0.7103], ["O", "1a", 0.9346, 0.15, 0.8994], ["O", "1a", 0.9908, 0.5504, 0.1637]], "relaxed_in": "r²SCAN+U (U = 2.5 eV on Fe)", "starting_structure": "a calculated one from the Materials Project"}, "ground_state": {"method": "r²SCAN+U", "program": "dft", "energy_above_hull_meV_per_atom": 42, "magnetic_order": "ferrimagnetic"}, "notes_on_the_results": {"notes": ["Every transition is moved up by 1.99 eV, which makes the least direct gap 3.08 eV, as in HSE06. The band gap in HSE06 is 2.95 eV, and without a phonon or the flip of a spin nothing is absorbed between the two.", "The transition across r²SCAN+U's least direct gap, at the zone-boundary point k = (0.5, 0, 0), is forbidden or nearly so: its Kane energy 2|p|²/m is under 0.01 eV. No transition at that point up to 3.0 eV higher has a mean Kane energy of 1 eV.", "The polarisations' onsets lie close together: their spread, from where one reaches 1 per μm to where all do, is 0.04 eV.", "Up to 10 eV, the mean ε₂, smoothed by 0.1 eV, has peaks of 0.83 at 3.9 eV and 3.0 at 6.1 eV.", "Sunlight (AM1.5G) offers 2.1 mA/cm² above the band gap of 2.95 eV, of which a film 500 nm thick on a mirror, with no reflection at its front, absorbs 1.4 by direct transitions. With only the radiative loss of a perfect absorber with that gap, a film's efficiency would be 3.3%. That is as uncertain as the absorption near the edge.", "The shift exceeds the gap that it corrects, so the strength of the absorption near the edge is uncertain. Where that absorption is strong, the index is uncertain too, even at long wavelengths. In a magnet one shift for all transitions is crude, and those within an ion's own shell, which colour many such crystals, are missing.", "The remaining notes are on the crystal's structure and ground state.", "The crystal's relaxation began in space group R3 with 36 atoms in the primitive cell, and didn't keep that symmetry.", "The crystal has moments on Cu, which has no U, and in our tests on such compounds the gap in r²SCAN+U was typically a third of HSE06's."]}, "run_times": {"this_property": ["HSE06 single point with band energies (36 atoms, 3×3×3 k-mesh, bands at 7 k-points, spin-polarised): 1.9 min on 32 vCPUs (AMD EPYC).", "r²SCAN+U single point with independent-particle optics (36 atoms, 5×5×5 k-mesh, 258 bands, k·p interpolation between the k-points, spin-polarised): 7.2 min on 16 vCPUs (AMD EPYC).", "r²SCAN+U single point with independent-particle optics (36 atoms, 5×5×5 k-mesh, 1 k-point for the optics, 65 empty bands, spin-polarised): 5.3 min on 16 vCPUs (AMD EPYC).", "Together these used 4.4 vCPU-hours."]}}